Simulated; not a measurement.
{"series": "The ions of RhClₙ, in the gas", "what_changes": "the number of Cl ligands, n", "about": "These values are gathered from the members' own records, and the series may have further members that aren't given here. A pair of members is compared in the methods that have both. The methods disagree on it if two put it in opposite orders, each by more than any stated margin, and it's otherwise too close to tell if one is within that margin. Signs are counted likewise. A percentage is null where the mean size is within the margin. Agreement between methods doesn't show that they're right.", "quantities": [{"quantity": "the vertical ionisation energy, in eV", "methods_and_checks": ["Single points in PySCF, in a triple-zeta basis with diffuse functions (quadruple zeta for CCSD(T)), on ωB97X-D3(BJ) structures, with a shared spin–orbit shift and, unless the value is vertical, zero-point energy. A member may never have been made. The check that follows covers only the members that are marked as within it. On 24 measured vertical ionisation energies of transition metals' compounds (d⁰ and d¹⁰ halides and oxides, metallocenes and two carbonyls), ωB97M-V is off by a mean of 0.22 eV (2.3%), which passes the limit of 5% that was set beforehand, as do its trends."], "members": [{"member": "RhCl", "ωB97M-V": 9.14, "PBE0-D3(BJ)": 9.0, "r²SCAN-D4": 8.88, "B2GP-PLYP-D3(BJ)": 9.08, "CCSD(T)": 9.07}, {"member": "RhCl2", "ωB97M-V": 10.41, "PBE0-D3(BJ)": 10.0, "r²SCAN-D4": 9.66, "B2GP-PLYP-D3(BJ)": 9.89, "CCSD(T)": 10.14}, {"member": "RhCl3", "note": "The methods disagree on the spin of RhCl3: the triplet is lower in PBE0-D3(BJ) and r²SCAN-D4, by up to 0.24 eV. The relaxed RhCl3 is taken as the singlet in every method. The methods disagree on the spin of RhCl3: the quintet is lower in r²SCAN-D4, by up to 0.02 eV. The relaxed RhCl3 is taken as the singlet in every method. Its own record has more doubts.", "ωB97M-V": 10.26, "PBE0-D3(BJ)": 9.96, "r²SCAN-D4": 9.66, "B2GP-PLYP-D3(BJ)": 10.32, "CCSD(T)": 10.03}, {"member": "RhCl4", "note": "In ωB97M-V, RhCl4⁺ at the neutral's structure is a mixture of spins (⟨S²⟩ is 0.39, against 0.00 for a pure singlet), and no energy is corrected for that.", "ωB97M-V": 10.42, "PBE0-D3(BJ)": 10.11, "r²SCAN-D4": 9.76, "B2GP-PLYP-D3(BJ)": 9.8, "CCSD(T)": 10.13}], "agreement": {"margin": 0.05, "all methods": {"on_each_member's_sign": {"agree": 4, "disagree": 0}, "on_each_pair's_order": {"agree": 3, "disagree": 3}}, "PBE0-D3(BJ) against ωB97M-V": {"on_each_member's_sign": {"agree": 4, "disagree": 0}, "on_each_pair's_order": {"agree": 4, "disagree": 0, "too_close_to_tell": 2}, "mean_difference": -0.29, "mean_absolute_difference_as_percent_of_the_mean_size": 2.9, "mean_absolute_difference_in_changes_between_members_as_percent_of_their_mean_size": 20.6}, "r²SCAN-D4 against ωB97M-V": {"on_each_member's_sign": {"agree": 4, "disagree": 0}, "on_each_pair's_order": {"agree": 4, "disagree": 0, "too_close_to_tell": 2}, "mean_difference": -0.567, "mean_absolute_difference_as_percent_of_the_mean_size": 5.6, "mean_absolute_difference_in_changes_between_members_as_percent_of_their_mean_size": 38.3}, "B2GP-PLYP-D3(BJ) against ωB97M-V": {"on_each_member's_sign": {"agree": 4, "disagree": 0}, "on_each_pair's_order": {"agree": 3, "disagree": 2, "too_close_to_tell": 1}, "mean_difference": -0.285, "mean_absolute_difference_as_percent_of_the_mean_size": 3.1, "mean_absolute_difference_in_changes_between_members_as_percent_of_their_mean_size": 62.7}, "CCSD(T) against ωB97M-V": {"on_each_member's_sign": {"agree": 4, "disagree": 0}, "on_each_pair's_order": {"agree": 5, "disagree": 0, "too_close_to_tell": 1}, "mean_difference": -0.215, "mean_absolute_difference_as_percent_of_the_mean_size": 2.1, "mean_absolute_difference_in_changes_between_members_as_percent_of_their_mean_size": 17.5}}}, {"quantity": "the adiabatic ionisation energy, in eV", "methods_and_checks": ["Single points in PySCF, in a triple-zeta basis with diffuse functions (quadruple zeta for CCSD(T)), on ωB97X-D3(BJ) structures, with a shared spin–orbit shift and, unless the value is vertical, zero-point energy. A member may never have been made. Each ion has the lowest form that any start reached. Other isomers weren't searched for, and may lie lower. The check that follows covers only the members that are marked as within it. On 23 measured adiabatic ionisation energies of transition metals' compounds (small oxides, carbonyls, Cp compounds and three monofluorides), ωB97M-V is off by a mean of 0.22 eV (2.9%), which passes the limit of 5% that was set beforehand, as do its trends."], "members": [{"member": "RhCl", "ωB97M-V": 9.02, "PBE0-D3(BJ)": 8.91, "r²SCAN-D4": 8.78, "B2GP-PLYP-D3(BJ)": 9.05, "CCSD(T)": 8.95}, {"member": "RhCl2", "note": "The methods disagree on the spin of RhCl2⁺: the triplet is lower in ωB97M-V, by up to 0.05 eV. The relaxed RhCl2⁺ is taken as the quintet in every method.", "ωB97M-V": 10.34, "PBE0-D3(BJ)": 10.0, "r²SCAN-D4": 9.68, "B2GP-PLYP-D3(BJ)": 9.91, "CCSD(T)": 10.12}, {"member": "RhCl3", "note": "The methods disagree on the spin of RhCl3: the triplet is lower in PBE0-D3(BJ) and r²SCAN-D4, by up to 0.24 eV. The relaxed RhCl3 is taken as the singlet in every method. The methods disagree on the spin of RhCl3: the quintet is lower in r²SCAN-D4, by up to 0.02 eV. The relaxed RhCl3 is taken as the singlet in every method. Its own record has more doubts.", "ωB97M-V": 10.31, "PBE0-D3(BJ)": 9.81, "r²SCAN-D4": 9.42, "B2GP-PLYP-D3(BJ)": 9.77, "CCSD(T)": 10.01}, {"member": "RhCl4", "ωB97M-V": 9.99, "PBE0-D3(BJ)": 9.76, "r²SCAN-D4": 9.48, "B2GP-PLYP-D3(BJ)": 9.52, "CCSD(T)": 9.76}], "agreement": {"margin": 0.05, "all methods": {"on_each_member's_sign": {"agree": 4, "disagree": 0}, "on_each_pair's_order": {"agree": 4, "disagree": 1, "too_close_to_tell": 1}}, "PBE0-D3(BJ) against ωB97M-V": {"on_each_member's_sign": {"agree": 4, "disagree": 0}, "on_each_pair's_order": {"agree": 4, "disagree": 0, "too_close_to_tell": 2}, "mean_difference": -0.295, "mean_absolute_difference_as_percent_of_the_mean_size": 3.0, "mean_absolute_difference_in_changes_between_members_as_percent_of_their_mean_size": 29.9}, "r²SCAN-D4 against ωB97M-V": {"on_each_member's_sign": {"agree": 4, "disagree": 0}, "on_each_pair's_order": {"agree": 4, "disagree": 1, "too_close_to_tell": 1}, "mean_difference": -0.575, "mean_absolute_difference_as_percent_of_the_mean_size": 5.8, "mean_absolute_difference_in_changes_between_members_as_percent_of_their_mean_size": 49.1}, "B2GP-PLYP-D3(BJ) against ωB97M-V": {"on_each_member's_sign": {"agree": 4, "disagree": 0}, "on_each_pair's_order": {"agree": 5, "disagree": 0, "too_close_to_tell": 1}, "mean_difference": -0.353, "mean_absolute_difference_as_percent_of_the_mean_size": 3.7, "mean_absolute_difference_in_changes_between_members_as_percent_of_their_mean_size": 40.9}, "CCSD(T) against ωB97M-V": {"on_each_member's_sign": {"agree": 4, "disagree": 0}, "on_each_pair's_order": {"agree": 5, "disagree": 0, "too_close_to_tell": 1}, "mean_difference": -0.205, "mean_absolute_difference_as_percent_of_the_mean_size": 2.1, "mean_absolute_difference_in_changes_between_members_as_percent_of_their_mean_size": 16.4}}}, {"quantity": "the adiabatic electron affinity, in eV", "methods_and_checks": ["Single points in PySCF, in a triple-zeta basis with diffuse functions (quadruple zeta for CCSD(T)), on ωB97X-D3(BJ) structures, with a shared spin–orbit shift and, unless the value is vertical, zero-point energy. A member may never have been made. Each ion has the lowest form that any start reached. Other isomers weren't searched for, and may lie lower. The check that follows covers only the members that are marked as within it. On 36 measured adiabatic electron affinities of transition metals' compounds (mostly oxides and carbonyls, with only two halides), ωB97M-V is off by a mean of 0.20 eV (9.8%), which passes the limit of 12% that was set beforehand, as do its trends."], "members": [{"member": "RhCl", "note": "In ωB97M-V, RhCl⁻ is a mixture of spins (⟨S²⟩ is 1.00, against 0.75 for a pure doublet), and no energy is corrected for that.", "ωB97M-V": 1.52, "PBE0-D3(BJ)": 1.5, "r²SCAN-D4": 1.64, "B2GP-PLYP-D3(BJ)": 1.41, "CCSD(T)": 1.58}, {"member": "RhCl2", "ωB97M-V": 3.38, "PBE0-D3(BJ)": 3.18, "r²SCAN-D4": 3.18, "B2GP-PLYP-D3(BJ)": 3.46, "CCSD(T)": 3.38}, {"member": "RhCl3", "note": "The methods disagree on the spin of RhCl3: the triplet is lower in PBE0-D3(BJ) and r²SCAN-D4, by up to 0.24 eV. The relaxed RhCl3 is taken as the singlet in every method. The methods disagree on the spin of RhCl3: the quintet is lower in r²SCAN-D4, by up to 0.02 eV. The relaxed RhCl3 is taken as the singlet in every method. Its own record has more doubts.", "ωB97M-V": 4.24, "PBE0-D3(BJ)": 4.12, "r²SCAN-D4": 3.94, "B2GP-PLYP-D3(BJ)": 3.95, "CCSD(T)": 4.14}, {"member": "RhCl4", "ωB97M-V": 4.9, "PBE0-D3(BJ)": 4.67, "r²SCAN-D4": 4.47, "B2GP-PLYP-D3(BJ)": 4.48, "CCSD(T)": 4.75}], "agreement": {"margin": 0.05, "all methods": {"on_each_member's_sign": {"agree": 4, "disagree": 0}, "on_each_pair's_order": {"agree": 6, "disagree": 0}}, "PBE0-D3(BJ) against ωB97M-V": {"on_each_member's_sign": {"agree": 4, "disagree": 0}, "on_each_pair's_order": {"agree": 6, "disagree": 0}, "mean_difference": -0.143, "mean_absolute_difference_as_percent_of_the_mean_size": 4.1, "mean_absolute_difference_in_changes_between_members_as_percent_of_their_mean_size": 6.5}, "r²SCAN-D4 against ωB97M-V": {"on_each_member's_sign": {"agree": 4, "disagree": 0}, "on_each_pair's_order": {"agree": 6, "disagree": 0}, "mean_difference": -0.203, "mean_absolute_difference_as_percent_of_the_mean_size": 7.5, "mean_absolute_difference_in_changes_between_members_as_percent_of_their_mean_size": 15.9}, "B2GP-PLYP-D3(BJ) against ωB97M-V": {"on_each_member's_sign": {"agree": 4, "disagree": 0}, "on_each_pair's_order": {"agree": 6, "disagree": 0}, "mean_difference": -0.185, "mean_absolute_difference_as_percent_of_the_mean_size": 6.4, "mean_absolute_difference_in_changes_between_members_as_percent_of_their_mean_size": 15.3}, "CCSD(T) against ωB97M-V": {"on_each_member's_sign": {"agree": 4, "disagree": 0}, "on_each_pair's_order": {"agree": 6, "disagree": 0}, "mean_difference": -0.0475, "mean_absolute_difference_as_percent_of_the_mean_size": 2.2, "mean_absolute_difference_in_changes_between_members_as_percent_of_their_mean_size": 6.6}}}, {"quantity": "the peak of the total cross section for ionisation by electrons, in Å²", "methods_and_checks": ["The binary-encounter-Bethe (BEB) model, on PySCF's Hartree–Fock orbitals with its threshold moved to DFT's ionisation energy, or on G₀W₀'s levels from ωB97X-D3(BJ). Both have core potentials beyond Ne. On 1 measured peak cross section of a transition metal's compound, BEB on Hartree–Fock's levels is off by 0.30 Å² (2.0%), but that is too few to judge."], "members": [{"member": "RhCl", "BEB on Hartree–Fock's levels": 9.35, "BEB on G₀W₀'s levels": 10.6}, {"member": "RhCl2", "BEB on Hartree–Fock's levels": 11.0, "BEB on G₀W₀'s levels": 12.5}, {"member": "RhCl3", "note": "The methods disagree on the spin of RhCl3: the triplet is lower in PBE0-D3(BJ) and r²SCAN-D4, by up to 0.24 eV. The relaxed RhCl3 is taken as the singlet in every method. The methods disagree on the spin of RhCl3: the quintet is lower in r²SCAN-D4, by up to 0.02 eV. The relaxed RhCl3 is taken as the singlet in every method.", "BEB on Hartree–Fock's levels": 13.8, "BEB on G₀W₀'s levels": 15.8}, {"member": "RhCl4", "BEB on Hartree–Fock's levels": 15.5, "BEB on G₀W₀'s levels": 18.8}], "agreement": {"BEB on G₀W₀'s levels against BEB on Hartree–Fock's levels": {"on_each_member's_sign": {"agree": 4, "disagree": 0}, "on_each_pair's_order": {"agree": 6, "disagree": 0}, "mean_difference": 2.01, "mean_absolute_difference_as_percent_of_the_mean_size": 16.2, "mean_absolute_difference_in_changes_between_members_as_percent_of_their_mean_size": 31.3}}}, {"quantity": "the mean static electronic polarisability, in Å³", "methods_and_checks": ["ωB97M-V without its VV10 term, in PySCF, with all electrons in x2c-TZVPPall and diffuse functions. The polarisability is the electronic part alone, from the dipole in small static fields. The check that follows covers only the members that are marked as within it. On 16 measured polarisabilities (of hydrides, halides, three metallocenes and OsO4), ωB97M-V is off by a mean of 0.31 Å³ (3.6%), which passes the limit of 6% that was set beforehand, as do its trends."], "members": [{"member": "RhCl", "ωB97M-V": 7.9}, {"member": "RhCl2", "ωB97M-V": 9.97}, {"member": "RhCl3", "note": "The methods disagree on the spin of RhCl3: the triplet is lower in PBE0-D3(BJ) and r²SCAN-D4, by up to 0.24 eV. The relaxed RhCl3 is taken as the singlet in every method. The methods disagree on the spin of RhCl3: the quintet is lower in r²SCAN-D4, by up to 0.02 eV. The relaxed RhCl3 is taken as the singlet in every method.", "ωB97M-V": 12.4}, {"member": "RhCl4", "ωB97M-V": 16.0}]}]}